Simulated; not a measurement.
{"formula": "CoSb2S2O4F12", "space_group": "P-1", "property": "electronic permittivity and Born charges", "method": {"name": "HSE06 perturbation theory, with the ions held, on the structure from r²SCAN+U+rVV10 (U = 2.3 eV on Co), in its magnetic order", "program": "dft", "known_error": "In our tests of HSE06 on 15 magnetic insulators, beside four in which it gave no value or didn't finish, the electronic permittivity was typically 6% from the measured one, and no crystal's mean error was much over 10%, except in two compounds of Eu, whose values were 20 and 51% too high, but no tested crystal was made of layers or chains."}, "notes": ["The indices and the reflectance, at normal incidence, hold well below the gap and above the vibrations, and the polarisability is by Clausius and Mossotti's relation. A single permittivity is a mean over directions, and the single index and the reflectance follow from the mean electronic permittivity. The principal indices are listed lowest first, and the birefringence is their spread.", "Tensors have x along a and y in the plane of a and b, and a Born tensor is that of the atom at its site's listed position, with a row for each direction of the field. An element's sites are numbered in the structure's order.", "The structure's stability wasn't tested in HSE06.", "The values leave out spin–orbit coupling.", "The remaining notes are on the crystal's structure and ground state.", "In our tests on five chlorides and bromides, the gap in r²SCAN with a U was up to 1.5 eV too narrow. We have tested no fluoride, whose gap may be several eV too narrow.", "r²SCAN+U+rVV10 can choose the wrong magnetic order, or give one to a crystal that really has none."], "caution": "The crystal's structure or ground state is in some doubt; see the notes after the results.", "values": {"electronic_permittivity": 2.19, "refractive_index": 1.48, "principal_refractive_indices": [1.457, 1.463, 1.515], "birefringence": 0.058, "reflectance_below_the_gap": 0.037, "electronic_polarisability_Å3_per_formula_unit": 20.7, "electronic_permittivity_tensor": [[2.18, 0.04, 0.06], [0.04, 2.17, 0.06], [0.06, 0.06, 2.21]], "born_charges_e": [{"site": "Co", "mean": 2.28, "tensor": [[2.21, 0.22, 0.32], [-0.05, 2.36, -0.15], [-0.3, 0.01, 2.26]]}, {"site": "Sb", "mean": 4.25, "tensor": [[4.39, 0.04, -0.08], [0.01, 4.23, -0.18], [0.06, -0.29, 4.11]]}, {"site": "S", "mean": 1.92, "tensor": [[2.01, 0.02, 0.43], [0.23, 1.62, 0.6], [0.67, 0.57, 2.13]]}, {"site": "O1", "mean": -1.06, "tensor": [[-0.7, -0.24, -0.5], [0.02, -0.97, -0.75], [-0.15, -0.89, -1.51]]}, {"site": "O2", "mean": -0.66, "tensor": [[-1.03, 0.26, -0.08], [-0.09, -0.41, -0.18], [-0.54, 0, -0.55]]}, {"site": "F1", "mean": -1.03, "tensor": [[-1.24, 0.5, -0.36], [0.48, -0.99, 0.31], [-0.34, 0.32, -0.86]]}, {"site": "F2", "mean": -0.95, "tensor": [[-0.85, -0.17, 0.28], [-0.16, -0.8, 0.15], [0.33, 0.19, -1.2]]}, {"site": "F3", "mean": -0.89, "tensor": [[-0.76, -0.21, -0.09], [-0.24, -1.08, -0.12], [-0.1, -0.11, -0.81]]}, {"site": "F4", "mean": -0.86, "tensor": [[-1.06, 0.28, -0.06], [0.31, -0.91, 0.05], [-0.04, 0.04, -0.62]]}, {"site": "F5", "mean": -0.82, "tensor": [[-0.75, -0.18, -0.08], [-0.18, -0.93, -0.16], [-0.1, -0.16, -0.79]]}, {"site": "F6", "mean": -1.02, "tensor": [[-1.09, -0.41, 0.38], [-0.37, -0.95, 0.35], [0.36, 0.33, -1.02]]}]}, "structure": {"cell": {"a": 4.913, "b": 7.674, "c": 8.28, "alpha": 97.97, "beta": 90.69, "gamma": 97.92}, "sites": [["Co", "1a", 0, 0, 0], ["Sb", "2i", 0.4656, 0.7628, 0.2372], ["S", "2i", -0.0267, 0.6782, 0.7018], ["O", "2i", 0.1055, 0.7928, 0.8458], ["O", "2i", 0.2958, 0.2891, 0.342], ["F", "2i", 0.1957, 0.9132, 0.1896], ["F", "2i", 0.2639, 0.7022, 0.417], ["F", "2i", 0.2575, 0.5743, 0.1], ["F", "2i", 0.2641, 0.3805, 0.734], ["F", "2i", 0.3274, 0.0396, 0.6395], ["F", "2i", 0.3522, 0.1632, 0.9553]], "relaxed_in": "r²SCAN+U+rVV10 (U = 2.3 eV on Co)", "starting_structure": "a measured one from the Crystallography Open Database"}, "ground_state": {"method": "r²SCAN+U+rVV10", "program": "dft", "energy_above_hull_meV_per_atom": 20, "magnetic_order": "ferromagnetic", "kind_of_order_is_decided_in_this_method": false}, "notes_on_the_results": {"notes": ["The remaining notes are on the crystal's structure and ground state.", "Its volume ends 7% smaller than in the measured structure from which it began. The calculation leaves out thermal and zero-point expansion.", "The magnetic order is undecided, since the lowest states are too close to rank with confidence."]}, "run_times": {"this_property": ["HSE06 single point (21 atoms, 12 k-points, spin-polarised): 3.8 min on 16 vCPUs (AMD EPYC).", "HSE06 DFPT permittivity and Born charges with their ground state (21 atoms, 12 k-points, spin-polarised): 9.7 min on 32 vCPUs (AMD EPYC).", "Together these used 6.2 vCPU-hours."]}}